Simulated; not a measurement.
{"series": "XPS lines: Cl in place of O, in a stack of orthorhombic Hf₀.₅Zr₀.₅O₂ between TiN(111) electrodes with 5.6 more O per nm², by its depth", "what_changes": "its depth. The atom with the hole differs too, as each member says", "about": "These values are gathered from the members' own records, and the series may have further members that aren't given here. A pair of members is compared in the methods that have both. The methods disagree on it if two put it in opposite orders, each by more than any stated margin, and it's otherwise too close to tell if one is within that margin. Signs are counted likewise. A percentage is null where the mean size is within the margin. Agreement between methods doesn't show that they're right.", "quantities": [{"quantity": "the added atom's Cl 2p₃/₂ binding energy from the Fermi level, in eV", "methods_and_checks": ["XPS binding energies by ΔSCF in VASP 6.6.1, with plane waves to 420 eV and PAW potentials, in the meta-GGA r²SCAN, the meta-GGA LAK and the GGA PBEsol, each self-consistent. A binding energy is the total energy with one core electron taken from one atom, less the ground state's, with the atoms held. The valence electrons relax about the hole. The hole is spherical and has no spin, and the other core electrons are frozen, so there are no multiplets, spin–orbit splittings, satellites or widths. The structures were relaxed beforehand in our DFT code's r²SCAN. The runs have the one k-point (¼, ¼, 0), 0.2 eV of Gaussian smearing and no spin. The electron goes to the Fermi level, so the cell stays neutral. The hole's periodic images are removed by this study's own model of a Gaussian charge between grounded plates, with the oxide's calculated optical permittivity. The metal's electrons screen the hole, partly on its own atom, whose gain is counted in the bands within about 1 eV of the Fermi level. Holes are made only in the metal and within about 5.5 Å of it, since in so small a cell a further one and its images can pull the oxide's conduction band down to the Fermi level. The defect has the lowest form that a search found near its site, from starts that were built by rule or proposed by learned potentials. It's named as it was built, and its bonds show what it became. Only a few of the added and near atoms have a hole. Most near ones were picked for a bond to an added atom or for the largest change of their potential in our DFT code, so they aren't typical. The Fermi level sets its charge. Its own images are removed by that model too, with the static permittivity and a charge that is fitted to the far atoms' levels. Each binding energy is calculated as a difference from the same line in a gas, and put on an absolute scale by the measured Cl 2p₃/₂ at 207.22 eV in HCl (as given in Jolly, Lawrence Berkeley Laboratory report LBL-2565, 1974, on an old scale that is probably about 0.2 eV low). A shift uses no measured value. Against measurements, this study's HSE06 values (r²SCAN's at metals) were off on average by 0.32 eV (28.4%) in 55 shifts of atoms at interfaces or defects (with the right sign in 50 of the 51 of 0.3 eV or more), 0.33 eV (12.1%) in 16 shifts between layers (with the right sign in 16 of the 16 of 0.3 eV or more) and 0.42 eV (42% of a typical shift of 1 eV) in 38 lines counted from another element's or from a metal's Fermi level. Our marks are 25% with nine right signs in ten for each of the first two groups, and 0.5 eV for the third. By those, the first misses. Without GeO₂'s values, whose miss led us to change Ge's PAW file, the first group was 0.29 eV (26.6%) off, and the first misses. 49 more measured values have no calculated one. A measured peak's assignment to a bonding is itself often inferred, and some were measured on another shell, as Ga's and Ge's 3d. As a test of the frozen core, HSE06's shifts between gas molecules were set against all-electron ΔSCF in PySCF: Cl 2p was, on average over 2 shifts, 0.04 eV (4%) too large. Each value is one atom's, in one small model, and atoms of one bonding differ by a few tenths of an eV in a glass. The core is frozen but for the hole."], "members": [{"member": "Cl in place of O (built at O146), 1.5 Å into the orthorhombic Hf₀.₅Zr₀.₅O₂ from the electrode's outer plane at interface 1: Cl375, added, with bonds to three Ti and two Hf", "r²SCAN": 201.92, "LAK": 202.07, "PBEsol": 201.71}, {"member": "Cl in place of O (built at O351), 1.6 Å into the orthorhombic Hf₀.₅Zr₀.₅O₂ from the electrode's outer plane at interface 2: Cl375, added, with bonds to three Ti and three Zr", "r²SCAN": 201.3, "LAK": 201.42, "PBEsol": 201.12}], "agreement": {"margin": 0.1, "all methods": {"on_each_member's_sign": {"agree": 2, "disagree": 0}, "on_each_pair's_order": {"agree": 1, "disagree": 0}}, "LAK against r²SCAN": {"on_each_member's_sign": {"agree": 2, "disagree": 0}, "on_each_pair's_order": {"agree": 1, "disagree": 0}, "mean_difference": 0.135, "mean_absolute_difference_as_percent_of_the_mean_size": 0.1, "mean_absolute_difference_in_changes_between_members_as_percent_of_their_mean_size": 4.8}, "PBEsol against r²SCAN": {"on_each_member's_sign": {"agree": 2, "disagree": 0}, "on_each_pair's_order": {"agree": 1, "disagree": 0}, "mean_difference": -0.195, "mean_absolute_difference_as_percent_of_the_mean_size": 0.1, "mean_absolute_difference_in_changes_between_members_as_percent_of_their_mean_size": 4.8}}}, {"quantity": "the change that the defect makes in an atom's Ti 2p binding energy, in eV", "methods_and_checks": ["XPS binding energies by ΔSCF in VASP 6.6.1, with plane waves to 420 eV and PAW potentials, in the meta-GGA r²SCAN, the meta-GGA LAK and the GGA PBEsol, each self-consistent. A binding energy is the total energy with one core electron taken from one atom, less the ground state's, with the atoms held. The valence electrons relax about the hole. The hole is spherical and has no spin, and the other core electrons are frozen, so there are no multiplets, spin–orbit splittings, satellites or widths. The structures were relaxed beforehand in our DFT code's r²SCAN. The runs have the one k-point (¼, ¼, 0), 0.2 eV of Gaussian smearing and no spin. The electron goes to the Fermi level, so the cell stays neutral. The hole's periodic images are removed by this study's own model of a Gaussian charge between grounded plates, with the oxide's calculated optical permittivity. The metal's electrons screen the hole, partly on its own atom, whose gain is counted in the bands within about 1 eV of the Fermi level. Holes are made only in the metal and within about 5.5 Å of it, since in so small a cell a further one and its images can pull the oxide's conduction band down to the Fermi level. The defect has the lowest form that a search found near its site, from starts that were built by rule or proposed by learned potentials. It's named as it was built, and its bonds show what it became. Only a few of the added and near atoms have a hole. Most near ones were picked for a bond to an added atom or for the largest change of their potential in our DFT code, so they aren't typical. The Fermi level sets its charge. Its own images are removed by that model too, with the static permittivity and a charge that is fitted to the far atoms' levels. Each binding energy is calculated as a difference from the same line in a gas, and put on an absolute scale by the measured Ti 2p₃/₂ at 465.4 eV in TiCl₄ (as given in Kahk, Faraday Discuss., 236, 364, 2022). A shift uses no measured value. Against measurements, this study's HSE06 values (r²SCAN's at metals) were off on average by 0.32 eV (28.4%) in 55 shifts of atoms at interfaces or defects (with the right sign in 50 of the 51 of 0.3 eV or more), 0.33 eV (12.1%) in 16 shifts between layers (with the right sign in 16 of the 16 of 0.3 eV or more) and 0.42 eV (42% of a typical shift of 1 eV) in 38 lines counted from another element's or from a metal's Fermi level. Our marks are 25% with nine right signs in ten for each of the first two groups, and 0.5 eV for the third. By those, the first misses. Without GeO₂'s values, whose miss led us to change Ge's PAW file, the first group was 0.29 eV (26.6%) off, and the first misses. 49 more measured values have no calculated one. A measured peak's assignment to a bonding is itself often inferred, and some were measured on another shell, as Ga's and Ge's 3d. As a test of the frozen core, HSE06's shifts between gas molecules were set against all-electron ΔSCF in PySCF: Ti 2p was, in one shift, 0.29 eV (7%) too large. Each value is one atom's, in one small model, and atoms of one bonding differ by a few tenths of an eV in a glass. The core is frozen but for the hole."], "members": [{"member": "Cl in place of O (built at O146), 1.5 Å into the orthorhombic Hf₀.₅Zr₀.₅O₂ from the electrode's outer plane at interface 1: Ti127, bonded to the added Cl, with bonds to three N, two O and one Cl", "r²SCAN": -0.36, "LAK": -0.38, "PBEsol": -0.33}, {"member": "Cl in place of O (built at O351), 1.6 Å into the orthorhombic Hf₀.₅Zr₀.₅O₂ from the electrode's outer plane at interface 2: Ti11, bonded to the added Cl, with bonds to three N, two O and one Cl", "r²SCAN": -0.41, "LAK": -0.42, "PBEsol": -0.38}], "agreement": {"margin": 0.1, "all methods": {"on_each_member's_sign": {"agree": 2, "disagree": 0}, "on_each_pair's_order": {"agree": 0, "disagree": 0, "too_close_to_tell": 1}}, "LAK against r²SCAN": {"on_each_member's_sign": {"agree": 2, "disagree": 0}, "on_each_pair's_order": {"agree": 0, "disagree": 0, "too_close_to_tell": 1}, "mean_difference": -0.015, "mean_absolute_difference_as_percent_of_the_mean_size": 3.9, "mean_absolute_difference_in_changes_between_members_as_percent_of_their_mean_size": null}, "PBEsol against r²SCAN": {"on_each_member's_sign": {"agree": 2, "disagree": 0}, "on_each_pair's_order": {"agree": 0, "disagree": 0, "too_close_to_tell": 1}, "mean_difference": 0.03, "mean_absolute_difference_as_percent_of_the_mean_size": 7.8, "mean_absolute_difference_in_changes_between_members_as_percent_of_their_mean_size": null}}}]}